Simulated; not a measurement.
{"formula": "ZnSbAsO6", "space_group": "P-31c", "property": "band gap under pressure", "method": {"name": "r²SCAN, from cells of slightly less and more volume with the shape and atoms relaxed, at 0 K", "program": "dft", "known_error": "In our tests of r²SCAN on nine mostly stiff crystals without moments, the gap's dE/d ln V was on average 1.0 eV from the measured one and its dE/dP 7 meV per GPa, though a soft crystal's error per GPa can be many times that."}, "notes": ["The slopes leave out spin–orbit coupling, which can change them.", "The remaining notes are on the crystal's structure and ground state.", "The gap in r²SCAN is typically 20 to 30% too narrow, by our tests."], "values": {"gap_slope_with_pressure_meV_per_GPa": 42.3, "gap_slope_with_log_volume_eV": -6.08, "least_direct_gap_slope_with_log_volume_eV": -6.28, "hydrostatic_bulk_modulus_GPa": 144}, "structure": {"cell": {"a": 4.994, "c": 8.97}, "sites": [["Zn", "2b", 0, 0, 0], ["Sb", "2c", "1/3", "2/3", 0.25], ["As", "2d", "2/3", "1/3", 0.25], ["O", "12i", 0.0215, 0.3685, 0.6347]], "relaxed_in": "r²SCAN", "starting_structure": "a calculated one from the Alexandria database"}, "ground_state": {"method": "r²SCAN", "program": "dft", "energy_above_hull_meV_per_atom": 53, "band_gap_eV": 2.58, "band_gap_with_spin_orbit_eV": 2.59, "magnetic_order": "none"}, "notes_on_the_results": {"notes": ["With 2% less and more volume (steps of 0.02 in ln V), and the shape and atoms relaxed, the pressure changes by +3.02 and −2.73 GPa, which is a bulk modulus of 144 GPa. Each 1% of volume changes a by 0.20% and c by 0.61%.", "The r²SCAN gap changes by +122 meV when squeezed and by −121 meV when stretched, so dE/d ln V is −6.08 eV and dE/dP is 42.3 meV per GPa.", "The least direct gap changes by +121 meV when squeezed and by −130 meV when stretched, so its dE/d ln V is −6.28 eV and its dE/dP is 43.6 meV per GPa."]}, "run_times": {"this_property": ["r²SCAN relaxation in a fixed cell, 5 runs (18 atoms, 320 k-points): from 6 s (1 step) to 17 s (4 steps) on 16 vCPUs (AMD EPYC), summing to 54 s.", "r²SCAN single point with band energies, 3 runs (18 atoms, bands at 26 k-points): from 9 s to 12 s (both of those: 75 k-points) on 4 vCPUs (AMD EPYC), summing to 32 s.", "Together these used 17 vCPU-minutes."]}}